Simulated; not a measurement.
{"title": "A matched pair for the selective deposition of HfO₂: HfCp(NMe₂)₃, with butanal as the inhibitor, on Ru(0001) and on HfO₂", "precursor": "HfCp(NMe₂)₃ [(cyclopentadienyl)tris(dimethylamido)hafnium]", "inhibitor": "butanal", "co-reactant": "H₂O [water]", "series": ["Selective deposition: each precursor, after butanal, on two surfaces. The first is bare Ru(0001), and the second is amorphous HfO₂ with 6.7 OH per nm²", "Selective deposition: HfCp(NMe₂)₃ [(cyclopentadienyl)tris(dimethylamido)hafnium], after each inhibitor, on two surfaces. The first is bare Ru(0001), and the second is amorphous HfO₂ with 6.7 OH per nm²"], "method": "Plane-wave PAW DFT, on periodic slabs. Learned potentials quenched any glass and proposed the poses and paths, and r²SCAN+rVV10 refined the lowest, so it gives the structures, bond lengths and charges. The other functionals' energies are single points on those structures, with hybrids only where the slab has a gap. A lower pose or path may exist, and only a few sorts of first reaction were searched. On a layer those were up to three sorts at what is left of the surface, and one attack on the inhibitor.", "known_errors": "Such calculations failed our test of whether they predict a measured selectivity. A kinetic rule, which we fixed beforehand, turned their energies into a call of growth on one surface, on the other, or with no selectivity. It was right for 22 of 50 published cases (44%), where always saying “no selectivity” is right for 25. Of the 25 selective cases it got 6 and had 3 backwards, and it called 9 of the other 25 selective. Where all the functionals agreed it was right for 19 of 38. On 24 further cases it got 11, as does that same guess. This tests the slabs, the energies and that rule together, and says nothing of any one energy's accuracy. The simpler comparisons of rates that are given here weren't tested themselves, and neither they nor the methods' agreement should be read as a forecast of whether or where a film grows. Each surface is one small, ideal patch, which is taken to stay as it is. A rate is that of the most reactive site that was found, however scarce, so a face with few such sites can seem as reactive as one with many. Steps, grain boundaries, dirt, later reactions, the precursor's decomposition in the gas and the growth of nuclei are left out, so a ratio of first steps' rates isn't a film's selectivity. This method's transition states missed our check against measurements: r²SCAN+rVV10 put 18 of 19, mostly of small molecules on silicon and metals, lower against the gas than experiments do, and was off by 0.38 eV on average (76% of their mean size, or 3.7 decades in a rate at 250 °C), and rev-vdW-DF2 by 0.30 eV (59%). A second check judged r²SCAN+rVV10's mean errors by pass marks that we fixed beforehand. Its measurements are mostly of small molecules, and its desorptions mostly of weakly bound ones, near 200 K. The 55 free-energy barriers to desorption from metals were 22% off, mostly too high, which passes, but is no better than guessing one value for all (rev-vdW-DF2 was 30% off, mostly too low, and misses). Without Au and Ag r²SCAN+rVV10's error is 32%, which would miss. The 31 on bare oxides and graphite were 18% off, which passes (rev-vdW-DF2 was 29% off, and misses). The 20 prefactors of desorption were 1.5 decades off, mostly too high, which only just passes, but is no better than guessing one value for all. The 16 free-energy barriers to a first reaction on metals were 26% off, mostly too low, which misses (rev-vdW-DF2 was 26% off, mostly too low, and misses). The 14 free-energy barriers to a layer's decomposition on metals were 51% off, mostly too high, which misses, and is no better than guessing one value for all (rev-vdW-DF2 was 50% off, and misses). The worst was four times too high, in a perfect layer that left its fragments no free site, and 3 more layers gave no value. The 10 chances that a precursor reacts at a collision were 4.2 decades off, too high in 8, which misses, and is no better than guessing one value for all (rev-vdW-DF2 was 4.0 decades off, too high in 8, and misses). About half of those references are our estimates from the dose that saturates a face, whereas the calculation is for its best site. The 12 chances that H₂ or CH₄ reacts at a collision with a metal were 1.6 decades off, too high in 12, which passes (rev-vdW-DF2 was 1.0 decades off, too high in 10, and passes). The 43 full layers' densities were 27% off, which misses. On metals the outcome was right for 42 of 43 molecules that react on heating, and 18 of 27 that leave whole, which misses. Another 5 of its slowest cases hadn't ended. No rate was checked for a precursor of Mo, Ru or Hf, on a native oxide, or for any precursor on a layer.", "definitions": "Energies are electronic ones, in eV, with no zero-point term. A binding energy, a top and a reaction energy count from the surface and the molecule apart, and are negative where they lie lower. A reaction's top is its highest saddle, or what stands in for one, and its products may lie higher still. Its barrier is that top above the whole molecule's bound state, as it's given. No barrier was searched between that state and the gas or a path's start, so the desorption barrier is taken as the binding's size. A reaction's values are those of the site where its path was followed, and its product may lie lower at another. A table of the fastest reaction's rates takes each method's own fastest at each temperature. But on a layer each reaction's way in from the gas was followed too, and gives the top where it's the harder step. A layer's loss counts from the intact layer, with any co-reactant apart. It's that of one of the better-held molecules, so a weaker one may go sooner, and the last ones later. A method that has no value for it is given r²SCAN+rVV10's in the fates. Those and the uptakes are a freshly dosed layer's, before any co-reactant. A star marks what is bound to the surface, and ·H a molecule or ligand that has taken up a hydrogen.", "rates": {"about": "Rates are by transition-state theory, from each named method's energies on r²SCAN+rVV10's structures, with a value for each temperature. The spread is the range of the methods' logarithms. rev-vdW-DF2 and optB88-vdW are close kin, so their agreement shows little. Gases are ideal, with their translation, rigid rotation, symmetry number and spin. Calculated vibrations are r²SCAN+rVV10's harmonic ones, of the whole molecule and of the surface's light atoms that it engages. A small imaginary one counts as real, and any under 50 cm⁻¹ is raised to that. Estimated vibrations come from a rule of ours, which turns a gas's rigid motions into soft vibrations and is fitted to calculated ones, so their prefactors are only typical ones. On 919 calculated states, most of them outside that fit, it misses the free energy's thermal part by 12% on average (about 13-fold in a rate at 280 °C), and by far more with bulky ligands, so it's shifted to match a like calculated state where there is one. For a bulky precursor that is bonded or reacting on an insulator's layer, that shift instead comes from fits of ours to how tightly its structure is held, made on about 4,000 calculated states. With each face left out in turn, they miss those states' thermal part by 5% on average (about threefold in a rate at 250 °C). They're less sure in the most crowded states, and at a top that is no saddle. On a conductor's layer the same fits are used, and are less sure, since they were made on insulators. They're corrected there by half of their mean miss on the clean face, for that precursor or else for others. Every site is taken to cover 0.2 nm², to match the calculated one, to ignore its neighbours and to trap each molecule that strikes it while it's empty. Desorption follows from that by detailed balance. “At once” marks a constant over kT/h, about 10¹³ s⁻¹, where this theory fails and no spread is given. A reaction's rate is how fast an unreacted site is converted for good, if that were its only reaction. A product can fall back until its by-product leaves, or until a further step uses it up, which is assumed to take a second. Only the time that a site spends unreacted is counted, so a rate can exceed that step's. A layer's group that leaves as a molecule counts as lost only once it's in the gas. An H atom that splits off an arriving molecule on a metal is assumed not to return. The rate includes the wait for a molecule, so it can't exceed the collisions, and methods that all reach that limit may still differ on the barrier. Tunnelling, other conformers and a weakly bound molecule's free gliding are left out, so the spread isn't the whole error. These are single steps on an ideal face, and not rates of growth.", "celsius": [150, 250, 350], "pressures_Pa": {"precursor": 10, "inhibitor": 100, "co-reactant": 100}}, "surfaces": {"Ru(0001)": {"is": "bare Ru(0001)", "work_function_eV": {"r²SCAN+rVV10": 5.15}}, "HfO₂": {"is": "amorphous HfO₂ with 6.7 OH per nm²", "note": "This is one patch of 1.2 nm² of one glass, whose sites differ from each other and from other patches'.", "slab's_band_edges_from_the_vacuum_eV": {"r²SCAN+rVV10": {"highest_filled": -5.69, "lowest_empty": -1.4}, "HSE06-D3(BJ)": {"highest_filled": -6.39, "lowest_empty": -1.07}}}}, "precursor_on_the_clean_surfaces": {"HfO₂": {"cell": "1.19 nm², 105 atoms before the gas, 1×1 k-points and 540 eV", "doubts": ["Some of these results are doubtful; see the notes after them."], "whole_molecule": {"held_by": "1 bond between its Hf and the face's O, 1 bond between its N and the face's Hf and 1 hydrogen bond between its N and the face's H", "shortest_distances_Å": {"its Hf to the face's O": 2.12, "its N to the face's Hf": 2.43, "its N to the face's H": 1.7}, "its_most_stretched_bond": "Hf–N, by 14%", "bader_charge_of_the_bound_molecule_e": 0.07, "binding_energy_eV": {"r²SCAN+rVV10": -1.75, "rev-vdW-DF2": -1.42, "optB88-vdW": -1.76, "HSE06-D3(BJ)": -1.78, "ωB97M-V": -1.88, "spread": "0.46 eV (26%)"}, "vibrations": "calculated"}, "fastest_reaction_by_r²SCAN+rVV10_at_250_C": {"equation": "O–H* + HfCp(NMe₂)₃ → O–Hf(C₅H₅)(NMe₂)₂* + HNMe₂", "doubts": ["Some of these results are doubtful; see the notes after them."], "sort": "exchange of its NMe₂ with the face's O–H", "lengths_at_its_top_Å": {"O–H, parting": 1.12, "H–N, forming": 1.45, "Hf–O, forming": 2.11}, "reaction_energy_with_the_by_product_in_the_gas_eV": {"r²SCAN+rVV10": -1.68, "rev-vdW-DF2": -1.4, "optB88-vdW": -1.63, "HSE06-D3(BJ)": -1.87, "ωB97M-V": -1.83, "spread": "0.47 eV (28%)"}, "the_same_with_the_product_settled_to_a_lower_form_which_the_rates_do_not_use_eV": {"r²SCAN+rVV10": -1.89, "rev-vdW-DF2": -1.62, "optB88-vdW": -1.85, "HSE06-D3(BJ)": -2.09, "ωB97M-V": -2.02, "spread": "0.47 eV (25%)"}, "desorption_barrier_of_the_by_product_eV": {"r²SCAN+rVV10": 0.79, "rev-vdW-DF2": 0.63, "optB88-vdW": 0.79, "HSE06-D3(BJ)": 0.6, "ωB97M-V": 0.87, "spread": "0.27 eV (34%)"}, "vibrations": "calculated", "log10_prefactor_per_second_at_250_C": 12.5, "notes_on_the_results": {"doubts": ["Another proposed path, which might be lower, came to nothing in DFT."]}}, "other_reactions": [{"equation": "HfCp(NMe₂)₃ → Hf(C₅H₅)(NMe₂)₂* + NMe₂*", "doubts": ["Some of these results are doubtful; see the notes after them."], "notes_on_the_results": {"doubts": ["No barrier was found.", "At 250 °C its product mostly falls back.", "Its path starts from a shallow minimum 1.08 eV above the bound molecule in r²SCAN+rVV10, so a molecule that has settled needs at least that much.", "On its path the molecule comes near its periodic image, so the values include that contact.", "Its reaction energy is that of a lower form of the product, to which no way was calculated."]}}, {"equation": "O–H* + HfCp(NMe₂)₃ → O–Hf(NMe₂)₃* + CpH", "doubts": ["Some of these results are doubtful; see the notes after them."], "r²SCAN+rVV10": {"reaction_energy_with_the_by_product_in_the_gas_eV": -0.36, "the_same_with_the_product_settled_to_a_lower_form_which_the_rates_do_not_use_eV": -1.19}, "notes_on_the_results": {"doubts": ["On its path the molecule comes near its periodic image, so the values include that contact."]}}], "notes_on_the_results": {"doubts": ["The face has rearranged under the bound molecule, in that 1 of its Hf–O bonds parted. The binding includes that, and no barrier to it was searched for."]}}}, "inhibitor_on_the_clean_surfaces": {"Ru(0001)": {"cell": "1.01 nm², 64 atoms before the gas, 3×3 k-points and 540 eV", "whole_molecule": {"held_by": "2 bonds between its C and the face's Ru, 2 bonds between its O and the face's Ru and 1 bond between its H and the face's Ru", "shortest_distances_Å": {"its C to the face's Ru": 2.16, "its O to the face's Ru": 2.12, "its H to the face's Ru": 1.82}, "its_most_stretched_bond": "C–O, by 12%", "bader_charge_of_the_bound_molecule_e": -0.56, "binding_energy_eV": {"r²SCAN+rVV10": -1.67, "rev-vdW-DF2": -1.35, "optB88-vdW": -1.28, "spread": "0.39 eV (23%)"}, "vibrations": "calculated", "desorption": {"log10_prefactor_per_second_at_250_C": 18.3, "log10_rate_constant_per_second": {"r²SCAN+rVV10": [-1.5, 4.8], "rev-vdW-DF2": [2.2, 5.3, 7.4], "optB88-vdW": [3.1, 6.0, 8.0]}}}, "fastest_reaction_by_r²SCAN+rVV10_at_250_C": {"equation": "butanal → C₄H₇O* + H*, by C–H scission", "doubts": ["Some of these results are doubtful; see the notes after them."], "sort": "scission of one of its C–H bonds", "lengths_at_its_top_Å": {"C–H, parting": 1.49}, "bader_charge_of_the_gas's_atoms_at_its_end_e": -0.89, "barrier_eV": {"r²SCAN+rVV10": 0.11, "rev-vdW-DF2": 0.15, "optB88-vdW": 0.22, "spread": "0.11 eV (100%)"}, "top_eV": {"r²SCAN+rVV10": -1.56, "rev-vdW-DF2": -1.21, "optB88-vdW": -1.06, "spread": "0.50 eV (32%)"}, "reaction_energy_eV": {"r²SCAN+rVV10": -2.26, "rev-vdW-DF2": -1.88, "optB88-vdW": -1.74, "spread": "0.52 eV (23%)"}, "vibrations": "calculated", "log10_prefactor_per_second_at_250_C": 13.0, "notes_on_the_results": {"doubts": ["Its reaction energy is that of a lower form of the product, to which no way was calculated."]}}, "log10_rate_of_the_fastest_reaction_per_site_per_second": {"r²SCAN+rVV10": [5.5, 5.4, 5.4], "rev-vdW-DF2": [5.5, 5.4, 5.4], "optB88-vdW": [5.5, 5.4, 5.4], "spread": [0.0, 0.0, 0.0]}}, "HfO₂": {"cell": "1.19 nm², 105 atoms before the gas, 1×1 k-points and 540 eV", "whole_molecule": {"held_by": "1 bond between its O and the face's Hf", "shortest_distances_Å": {"its O to the face's Hf": 2.38}, "bader_charge_of_the_bound_molecule_e": 0.0, "binding_energy_eV": {"r²SCAN+rVV10": -1.22, "rev-vdW-DF2": -1.01, "optB88-vdW": -1.24, "HSE06-D3(BJ)": -1.23, "ωB97M-V": -1.28, "spread": "0.27 eV (22%)"}, "vibrations": "calculated", "desorption": {"log10_prefactor_per_second_at_250_C": 17.8, "log10_rate_constant_per_second": {"r²SCAN+rVV10": [4.5, 7.1, 8.8], "rev-vdW-DF2": [7.0, 9.1, 10.5], "optB88-vdW": [4.4, 7.0, 8.7], "HSE06-D3(BJ)": [4.5, 7.0, 8.7], "ωB97M-V": [3.9, 6.5, 8.3], "spread": [3.1, 2.6, 2.2]}}}, "fastest_reaction_by_r²SCAN+rVV10_at_250_C": {"equation": "butanal → C₄H₇O* + H*, as an enolate", "doubts": ["Some of these results are doubtful; see the notes after them."], "sort": "loss of a proton from the carbon next to its C=O", "lengths_at_its_top_Å": {"C–H, parting": 1.37, "H–O, forming": 1.28, "O–Hf, forming": 2.19}, "bader_charge_of_the_gas's_atoms_at_its_end_e": -0.1, "barrier_eV": {"r²SCAN+rVV10": 0.86, "rev-vdW-DF2": 0.85, "optB88-vdW": 0.95, "HSE06-D3(BJ)": 0.96, "ωB97M-V": 1.2, "spread": "0.35 eV (41%)"}, "top_eV": {"r²SCAN+rVV10": -0.36, "rev-vdW-DF2": -0.16, "optB88-vdW": -0.28, "HSE06-D3(BJ)": -0.27, "ωB97M-V": -0.08, "spread": "0.28 eV (78%)"}, "reaction_energy_eV": {"r²SCAN+rVV10": -0.99, "rev-vdW-DF2": -0.76, "optB88-vdW": -0.91, "HSE06-D3(BJ)": -1.02, "ωB97M-V": -0.86, "spread": "0.26 eV (26%)"}, "vibrations": "calculated", "log10_prefactor_per_second_at_250_C": 12.6, "notes_on_the_results": {"doubts": ["By r²SCAN+rVV10 at 250 °C its product mostly falls back, so its rate rests on the assumed further step, and would be higher if that is quicker.", "Its reaction energy is that of a lower form of the product, to which no way was calculated."]}}, "log10_rate_of_the_fastest_reaction_per_site_per_second": {"r²SCAN+rVV10": [-5.0], "rev-vdW-DF2": [-4.0, -5.7, -6.8], "optB88-vdW": [-3.4, -4.3, -5.6], "HSE06-D3(BJ)": [-2.0, -3.2, -4.7], "ωB97M-V": [-4.2, -4.6, -5.8]}, "other_reactions": [{"equation": "butanal → butanal*, bound by its C and its O", "r²SCAN+rVV10": {"reaction_energy_eV": -0.92}, "notes_on_the_results": {"doubts": ["At 250 °C its product mostly falls back."]}}, {"equation": "O–H* + butanal → O–(butanal·H)*", "r²SCAN+rVV10": {"reaction_energy_eV": -0.75}, "notes_on_the_results": {"doubts": ["At 250 °C its product mostly falls back.", "A neighbouring proton served, and at the path's end its group hasn't got the reacting group's own in return."]}}]}}, "inhibitor_layers": {"Ru(0001)": {"form": "a layer of C₄H₇O from butanal, held by C–Ru and O–Ru bonds (butanal → C₄H₇O* + ½ H₂)", "molecules_in_the_cell": 6, "molecules_per_nm2": 3.8, "height_Å": 4.8, "bonds_to_the_face": {"C–Ru": {"for_each_molecule": 3.0, "mean_Å": 2.32}, "O–Ru": {"for_each_molecule": 1.5, "mean_Å": 2.18}}, "share_of_the_face_hidden_from_above": 0.96, "widest_opening_from_above_Å": 0.7, "widest_opening_with_one_missing_Å": 2.8, "energy_of_adding_the_first_eV": {"r²SCAN+rVV10": -1.62, "rev-vdW-DF2": -1.35, "optB88-vdW": -1.27, "spread": "0.35 eV (22%)"}, "loss_by_H₂O": {"equation": "C₄H₇O* + H₂O → butanal + OH*", "doubts": ["Some of these results are doubtful; see the notes after them."], "top_eV": {"rev-vdW-DF2": 0.17, "optB88-vdW": 0.21}, "reaction_energy_with_the_by_product_in_the_gas_eV": {"rev-vdW-DF2": 0.55, "optB88-vdW": 0.58}, "vibrations": "calculated", "log10_rate_per_molecule_per_second": {"optB88-vdW": [-0.5]}, "notes_on_the_results": {"doubts": ["This is of H₂O's binding. The face has rearranged under the bound molecule, in that 1 of its Ru–O bonds parted. The binding includes that, and no barrier to it was searched for.", "The layer is crowded, in that its weakest molecule gains 0.3 eV less than a lone one in r²SCAN+rVV10. Any one molecule's loss can relieve that, so a fast loss may only thin the layer."]}}}, "HfO₂": {"no_layer": "No layer was built, since by r²SCAN+rVV10 the whole molecule leaves within a second even at 100 °C, and no reaction that was found would leave a lasting product within an hour at 1 kPa and up to 400 °C."}}, "precursor_on_a_full_layer": {"Ru(0001)": {"cell": "1.57 nm², with 172 atoms in the slab and its layer, 2×2 k-points and a cutoff of 540 eV", "whole_molecule": {"held_by": "no bond or hydrogen bond, going by distances", "shortest_distances_Å": {"its H to an inhibitor's H": 1.96}, "height_of_its_Hf_above_the_undisturbed_layer's_highest_heavy_atom_Å": 2.5, "bader_charge_of_the_bound_molecule_e": 0.03, "binding_energy_eV": {"r²SCAN+rVV10": -0.77, "rev-vdW-DF2": -0.59, "optB88-vdW": -0.96, "spread": "0.37 eV (48%)"}, "vibrations": "estimated", "desorption": {"log10_prefactor_per_second_at_250_C": 19.1, "log10_rate_constant_per_second": {"r²SCAN+rVV10": [11.3, 12.8, "at once"], "rev-vdW-DF2": ["at once", "at once", "at once"], "optB88-vdW": [9.0, 11.0, 12.3]}}}, "fastest_reaction_by_r²SCAN+rVV10_at_250_C": {"equation": "HfCp(NMe₂)₃ → C₁₁H₂₂HfN₃* + H*, by C–H scission", "doubts": ["Some of these results are doubtful; see the notes after them."], "sort": "scission of one of its C–H bonds", "lengths_at_its_top_Å": {"C–H, parting": 1.81}, "barrier_eV": {"r²SCAN+rVV10": 1.18, "rev-vdW-DF2": 1.18, "optB88-vdW": 1.17, "spread": "0.01 eV (1%)"}, "top_eV": {"r²SCAN+rVV10": 0.41, "rev-vdW-DF2": 0.59, "optB88-vdW": 0.21, "spread": "0.38 eV (93%)"}, "reaction_energy_eV": {"r²SCAN+rVV10": -0.19, "rev-vdW-DF2": -0.05, "optB88-vdW": -0.42, "spread": "0.37 eV (195%)"}, "vibrations": "estimated", "log10_prefactor_per_second_at_250_C": 11.5, "notes_on_the_results": {"doubts": ["By r²SCAN+rVV10 at 250 °C its H could return within a second, so its rate holds only if that H is carried off.", "Its saddle wasn't followed down to the reactants and the products.", "Its product has a HfC₁₁H₂₂N₃ with no bond to the face or the layer. Whether that would stay wasn't calculated."]}}, "log10_rate_of_the_fastest_reaction_per_site_per_second": {"r²SCAN+rVV10": [-7.3, -6.6, -6.2], "rev-vdW-DF2": [-9.4, -8.3, -7.6], "optB88-vdW": [-4.9, -4.7, -4.5], "spread": [4.5, 3.6, 3.1]}, "other_reactions": [{"equation": "HfCp(NMe₂)₃ → Hf(C₅H₅)(NMe₂)₂* + NMe₂*", "doubts": ["Some of these results are doubtful; see the notes after them."], "r²SCAN+rVV10": {"reaction_energy_eV": 0.98}, "notes_on_the_results": {"doubts": ["At 250 °C its product mostly falls back.", "Its saddle wasn't followed down to the reactants and the products."]}}, {"equation": "[C₄H₇O]* + HfCp(NMe₂)₃ → NMe₂* + [C₄H₇O]Hf(C₅H₅)(NMe₂)₂*, where the inhibitor's group is in square brackets", "doubts": ["Some of these results are doubtful; see the notes after them."], "r²SCAN+rVV10": {"reaction_energy_eV": -0.38}, "notes_on_the_results": {"doubts": ["Its saddle wasn't followed down to the reactants and the products.", "Its product is a neutral HfC₁₃H₂₄N₂O with no bond to the face or the layer, which could desorb. That wasn't calculated, so its rate isn't that of anything's staying, and leaves out any escape before that product falls back."]}}]}}, "precursor_on_a_layer_with_one_molecule_missing": {"Ru(0001)": {"cell": "1.57 nm², with 160 atoms in the slab and its layer, 2×2 k-points and a cutoff of 540 eV", "doubts": ["Some of these results are doubtful; see the notes after them."], "whole_molecule": {"held_by": "no bond or hydrogen bond, going by distances", "shortest_distances_Å": {"its H to the face's Ru": 2.04}, "height_of_its_Hf_above_the_undisturbed_layer's_highest_heavy_atom_Å": 1.5, "bader_charge_of_the_bound_molecule_e": 0.1, "binding_energy_eV": {"r²SCAN+rVV10": -0.96, "rev-vdW-DF2": -0.74, "optB88-vdW": -1.14, "spread": "0.40 eV (42%)"}, "vibrations": "estimated", "desorption": {"log10_prefactor_per_second_at_250_C": 19.1, "log10_rate_constant_per_second": {"r²SCAN+rVV10": [9.0, 10.9, 12.2], "rev-vdW-DF2": [11.6, "at once", "at once"], "optB88-vdW": [6.8, 9.2, 10.8], "spread": [4.8, null, null]}}}, "fastest_reaction_by_r²SCAN+rVV10_at_250_C": {"equation": "HfCp(NMe₂)₃ → C₁₁H₂₂HfN₃* + H*, by C–H scission", "doubts": ["Some of these results are doubtful; see the notes after them."], "sort": "scission of one of its C–H bonds", "lengths_at_its_top_Å": {"C–H, parting": 1.6}, "barrier_eV": {"r²SCAN+rVV10": 0.45, "rev-vdW-DF2": 0.5, "optB88-vdW": 0.66, "spread": "0.21 eV (47%)"}, "top_eV": {"r²SCAN+rVV10": -0.51, "rev-vdW-DF2": -0.24, "optB88-vdW": -0.48, "spread": "0.27 eV (53%)"}, "reaction_energy_eV": {"r²SCAN+rVV10": -1.11, "rev-vdW-DF2": -0.72, "optB88-vdW": -0.86, "spread": "0.39 eV (35%)"}, "vibrations": "estimated", "log10_prefactor_per_second_at_250_C": 11.9, "notes_on_the_results": {"doubts": ["By r²SCAN+rVV10 at 250 °C its H could return within a second, so its rate holds only if that H is carried off."]}}, "log10_rate_of_the_fastest_reaction_per_site_per_second": {"r²SCAN+rVV10": [3.8, 2.6, 1.7], "rev-vdW-DF2": [0.8, 0.0, -0.5], "optB88-vdW": [3.6, 1.4]}, "notes_on_the_results": {"doubts": ["The search moved inhibitors by up to 1.6 Å across the face, and the energies include that. No barrier to those moves was calculated, so the layer may block more than this shows."]}}}, "comparison": {"about": "These are calculated steps on ideal slabs, and no forecast of whether or where a film grows, even where the methods agree. A rule that we built on such steps called 22 of 50 published cases of selective deposition rightly (44%), where always saying “no selectivity” gets 25. What follows comes from the same states as the rates above. The precursor's uptake is how often an empty site gains it for at least a second. Where the bound molecule stays that long, every collision is assumed to count, less any that a calculated saddle before that state turns back. Otherwise it's the collisions times the chance of its likeliest reaction that leaves its central atom there. It has a range where a product can fall back or carry that atom off, or where the whole molecule, if it ignored its neighbours, would fill most sites but leaves within a second, as the further step that uses that state up takes a second or no time. Where r²SCAN+rVV10 has a by-product leave within that second, its calculated exit is the further step, and gives no range. By our own criterion the inhibitor stays where a lone molecule takes the layer's form within 100 s at 100 Pa, and then can't return to the gas within a second. A form that loses an H to a metal, or an acidic one to a bare metallic nitride's N or a metal's adsorbed O (whose hop to the metal is assumed), stays instead unless it's over 0.2 eV uphill in free energy, with that H adsorbed or gone as H₂ at 0.1 Pa, and always where we lack the H's energy. The layer is then taken to be complete, unless heat removes one of its molecules, or takes one over the top of a scission on a metal (other than a β hydrogen's), within a second, which may only thin it, and the precursor then has no rate. Nor has it where a form that wouldn't last crosses such a top, or loses one of two fragments other than H, sooner than it returns to the gas. Otherwise, where no form stays the surface is taken to be clean, though a few molecules may still break there, and where only another form does, whose layer wasn't calculated, the precursor has no rate. A layer is full by our own cut-off on what a further molecule gains, and a missing molecule's site is as it was before the inhibitor came. Further bonds, cross-links and reactions of a molecule's leftover ligands are left out, and only a few sorts of loss were searched. A form that has given off a by-product is assumed not to return, though on a hydroxylated oxide it might, by taking a neighbouring OH's proton.", "the_inhibitor's_fate": {"Ru(0001)": {"note": "These leave out its decomposition, which has no calculated rate.", "r²SCAN+rVV10": ["stays unless it decomposes", "stays unless it decomposes", "stays unless it decomposes"], "rev-vdW-DF2": ["stays unless it decomposes", "stays unless it decomposes", "stays unless it decomposes"], "optB88-vdW": ["stays unless it decomposes", "stays unless it decomposes", "stays unless it decomposes"]}, "HfO₂": {"r²SCAN+rVV10": ["doesn't stay", "doesn't stay", "doesn't stay"], "rev-vdW-DF2": ["doesn't stay", "doesn't stay", "doesn't stay"], "optB88-vdW": ["doesn't stay", "doesn't stay", "doesn't stay"], "HSE06-D3(BJ)": ["doesn't stay", "doesn't stay", "doesn't stay"], "ωB97M-V": ["doesn't stay", "doesn't stay", "doesn't stay"]}}, "log10_of_the_precursor's_uptake_on_Ru(0001)_over_that_on_HfO₂": {"without the inhibitor": {"r²SCAN+rVV10": [0.0, 0.0, 0.0], "rev-vdW-DF2": [0.0, 0.0, 0.3], "optB88-vdW": [0.0, 0.0, 0.0], "spread": [0.0, 0.0, 0.3]}}, "at_250_C": {"without the inhibitor": "By r²SCAN+rVV10, on Ru(0001) the precursor binds by 3.5 eV and stays, and is assumed to be taken up at every collision, which is an upper limit, as any barrier on its way in is left out. On HfO₂ the precursor is taken up by reacting (O–H* + HfCp(NMe₂)₃ → O–Hf(C₅H₅)(NMe₂)₂* + HNMe₂), at about 10^4 s⁻¹. Its calculated uptake is within tenfold on the two by all 3 methods. It's over 1 s⁻¹ on both by all 3 methods."}}}